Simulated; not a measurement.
{"formula": "Ba2CdS2I2", "space_group": "I4/mmm", "property": "spin–orbit splittings at the band edges", "method": {"name": "r²SCAN with spin–orbit coupling", "program": "dft", "known_error": "In our tests on 11 semiconductors with no atom heavier than tellurium, r²SCAN's split-off energies were typically 5% under the measured ones (in Carrier and Wei, arXiv:cond-mat/0403409), while its gaps are usually too narrow, and its spin splittings have had only one test against measurement (Sakano et al., arXiv:1205.3005)."}, "notes": ["The bands, and so the gap, were made self-consistent with spin–orbit coupling, with no atom moved.", "The crystal has an inversion, which with time reversal keeps every level twofold, so no band's spins are split.", "Coordinates of k are in the reciprocal axes of the conventional cell."], "caution": "The crystal's structure or ground state is in some doubt; see the notes after the results.", "values": {"r²SCAN_gap_without_the_coupling_eV": 0.54, "r²SCAN_gap_with_the_coupling_eV": 0.54, "valence_top_at": "near k = (0.5, 0.5, 0.17)", "conduction_bottom_at": "zone-boundary point k = (0, 0, 1)", "valence_spin_splitting_meV": 0, "valence_spin_splitting_coefficient_α_eV_Å": 0, "conduction_spin_splitting_meV": 0, "conduction_spin_splitting_coefficient_α_eV_Å": 0}, "structure": {"cell": {"a": 5.102, "c": 17.709}, "sites": [["Ba", "4e", 0, 0, 0.3876], ["Cd", "2a", 0, 0, 0], ["S", "4c", 0, 0.5, 0], ["I", "4e", 0, 0, 0.184]], "relaxed_in": "r²SCAN+rVV10", "starting_structure": "a calculated one from the Alexandria database"}, "ground_state": {"method": "r²SCAN+rVV10", "program": "dft", "energy_above_hull_meV_per_atom": 14, "magnetic_order": "none"}, "notes_on_the_results": {"notes": ["Without the coupling, neither edge is a threefold level that lies clear of the other bands, so no split-off energy is given.", "The remaining notes are on the crystal's structure and ground state.", "At its size, the gap in r²SCAN+rVV10 is typically 20 to 40% too narrow, by our tests, and can be under half the real one."]}, "run_times": {"this_property": ["r²SCAN single point, 2 runs (7 atoms): 8 s (75 k-points) and 22 s (200 k-points) on 4 vCPUs (Intel Xeon).", "r²SCAN single point with band energies, 2 runs (7 atoms, 100 k-points): 10 s (bands at 7 k-points) and 30 s (bands at 61 k-points) on 4 vCPUs (Intel Xeon).", "r²SCAN+SOC single point with band energies (7 atoms, 64 k-points, with a search for the band edges over many further k-points): 21 s on 16 vCPUs (Intel Xeon).", "Together these used 10 vCPU-minutes."]}}